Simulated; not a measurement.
{"formula": "CaWF5", "space_group": "C2/c", "property": "Bader charges", "method": {"name": "r²SCAN+U (U = 3 eV on W), with Bader's analysis of the density", "program": "our DFT code", "known_error": "In our tests on over 100 crystals, our DFT code's and VASP's mean charges of an element differed by 0.01 e in the median, and by about 0.3 e at most, in perchlorates, where our DFT code's match a calculation with all the electrons."}, "notes": ["A Bader charge is not an oxidation state: in a salt it's usually smaller, and in an alloy it also counts how the atoms share the space.", "Our own script averages the atoms' charges, and gives any maximum of the density on a bond between two like atoms of a non-metal or metalloid to those atoms.", "The values leave out spin–orbit coupling.", "The remaining notes are on the crystal's structure and ground state.", "The gap in r²SCAN+U may be too narrow, but a U on Mo or W can also open a gap in a crystal that is really a metal.", "The magnetic orders were compared without spin–orbit coupling, which is strong on W, and can change which is lowest.", "r²SCAN+U can choose the wrong magnetic order, or give one to a crystal that really has none."], "caution": "The crystal's structure or ground state is in some doubt; see the notes after the results.", "structure": {"cell": {"a": 9.248, "b": 6.797, "c": 7.78, "beta": 113.97}, "sites": [["Ca", "4e", 0, 0.4656, 0.25], ["W", "4a", 0, 0, 0], ["F", "4e", 0, 0.1133, 0.25], ["F", "8f", 0.0087, 0.3036, 0.9701], ["F", "8f", 0.2406, 0.0286, 0.627]], "relaxed_in": "r²SCAN+U (U = 3 eV on W)", "starting_structure": "a calculated one from the Alexandria database"}, "values": {"mean_charges_e": {"Ca": 1.71, "W": 2.24, "F": -0.79}, "mean_basin_volumes_Å3": {"Ca": 11.8, "W": 15.0, "F": 16.5}}, "ground_state": {"method": "r²SCAN+U", "program": "our DFT code", "energy_above_hull_meV_per_atom": 49, "magnetic_order": "antiferromagnetic"}, "notes_on_the_results": {"notes": ["The basins leave out 2% of the cell, where the density is under 0.001 electrons per bohr³.", "The remaining notes are on the crystal's structure and ground state.", "The lowest calculated mixture of competing phases rests on the fitted energy of W, with which that metal's compounds are usually off by 0.1 eV for each of its atoms, and seldom by over 0.3. Alloys and other metal-rich compounds of W are left out in r²SCAN+U, and one of them might lower the mixture.", "In rougher runs, whose k-points may differ, another magnetic order lies only 2.2 meV per W above the one that is given, and has a gap in r²SCAN+U that is about 0.3 eV narrower."]}, "run_times": {"this_property": ["Our DFT code, r²SCAN+U single point with Bader charges (14 atoms, 192 k-points, spin-polarised): 40 s on 16 vCPUs (AMD EPYC)."]}}